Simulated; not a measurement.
{"material": "amorphous La₇₀Hf₃₀ oxide", "nominal_atomic_percent": {"Hf": 11.32, "La": 26.42, "O": 62.26}, "how_its_cells_were_made": "The learned potential PET-MAD-S 1.6 cooled 6 melts of about 98 atoms (starting temperature 4300 to 4500 K) at 95 to 290 K/ps, with its pressure corrected to DFT's, to 45% of their starting temperature, and then to 300 K in a few ps. VASP, in r²SCAN+rVV10 without spin, then relaxed each glass's atoms and volume at 0 K. Springs kept the hot anions from pairing. So fast a quench leaves more disorder than a real glass has, and the composition may really crystallise or unmix.", "cell": "Number 3 of 6. One cell's values scatter about the glass's.", "atoms_in_the_cell": {"Hf": 11, "La": 26, "O": 61}, "structure": {"method": "A learned potential's quench, last relaxed in r²SCAN+rVV10 by our DFT code.", "cubic_cell_side_angstrom": 11.562, "positions_angstrom": {"Hf": [[6.92, 1.27, 2.15], [6.18, 6.63, 5.51], [0.65, 9.19, 3.4], [6.55, 9.16, 2.38], [3.5, 2.31, 2.5], [8.82, 4.76, 5.33], [5.19, 7.4, 11.38], [0.26, 3.45, 5.34], [1.19, 4.41, 11.4], [1.92, 3.43, 8.23], [4.62, 1.39, 8.63]], "La": [[6.2, 11.29, 5.97], [9.69, 10.48, 1.14], [3.48, 10.65, 1.94], [0.8, 7.19, 6.33], [9.12, 7.04, 11.27], [3.74, 8.8, 5.16], [6.39, 10.63, 10.51], [4.75, 3.86, 11.52], [10.96, 5.5, 2.57], [10.53, 5.22, 8.45], [2.1, 0.57, 5.89], [3.75, 6.1, 8.52], [9.17, 8.14, 4.44], [1.19, 7.94, 11.36], [7.47, 7.95, 8.15], [3.57, 9.64, 8.79], [9.67, 1.7, 7.89], [10.67, 9.67, 8.92], [9.38, 0.61, 4.41], [9.25, 2.95, 0.25], [0.18, 1.58, 2.33], [6.98, 5.37, 2.37], [3.0, 5.72, 2.9], [1.32, 0.62, 10.35], [4.53, 3.5, 5.55], [6.94, 4.23, 8.69]], "O": [[4.01, 3.76, 7.94], [1.67, 9.28, 1.58], [10.59, 8.87, 11.17], [3.38, 7.58, 10.47], [1.41, 9.82, 9.73], [7.15, 7.7, 0.87], [2.82, 4.51, 10.14], [8.95, 5.92, 3.62], [8.99, 1.27, 2.06], [10.95, 0.63, 0.24], [10.88, 5.35, 5.66], [11.35, 3.57, 1.11], [11.46, 3.16, 7.39], [10.7, 7.98, 2.54], [3.77, 10.65, 6.59], [3.48, 1.55, 4.3], [1.47, 5.4, 7.85], [2.83, 7.99, 7.24], [4.91, 1.29, 1.62], [6.99, 3.11, 1.27], [2.56, 1.42, 8.3], [5.44, 1.79, 6.79], [8.68, 3.91, 7.14], [1.18, 4.11, 3.66], [5.04, 9.23, 0.83], [0.13, 1.45, 4.89], [6.6, 7.52, 3.63], [1.79, 7.55, 4.09], [11.02, 10.89, 2.96], [4.78, 6.09, 1.32], [8.55, 0.03, 6.44], [8.25, 6.69, 6.12], [8.36, 9.62, 9.65], [2.21, 10.36, 4.1], [1.37, 6.02, 1.22], [11.35, 5.79, 10.65], [2.14, 3.1, 6.13], [6.8, 4.73, 4.84], [4.58, 3.88, 3.1], [5.69, 2.46, 9.88], [3.9, 0.05, 10.18], [11.21, 9.01, 5.21], [8.23, 9.88, 3.26], [5.92, 6.03, 7.45], [2.16, 0.99, 1.51], [5.71, 8.53, 9.65], [6.99, 1.12, 4.08], [8.98, 5.18, 1.04], [5.17, 10.01, 3.53], [8.79, 2.91, 9.63], [5.63, 5.65, 10.32], [5.82, 11.3, 8.38], [4.27, 6.2, 5.06], [2.69, 3.65, 1.14], [10.69, 7.56, 7.97], [0.72, 3.0, 9.95], [8.4, 6.07, 9.3], [6.09, 8.6, 6.22], [9.83, 3.21, 4.46], [11.27, 0.28, 8.57], [7.14, 11.02, 1.18]]}}, "density": {"method": "The volume that VASP's r²SCAN+rVV10 gave after the learned potential's quench.", "known_error": "It was 4% from the measured density (root mean square) in 45 oxide glasses and dense films.", "g_per_cm3": 7.04}, "thermal_conductivity": {"method": "Calculated by the harmonic theory of Allen and Feldman, in r²SCAN+rVV10 without spin, by our plane-wave PAW DFT code. That relaxed the cell's atoms again at its volume, to 0.003 eV/Å, and found its force constants by perturbation theory, at 500 eV and Γ. They were interpolated to 4×4×4 wavevectors, with the long-ranged forces of the Born charges. A mode's diffusivity sums its couplings to the others by the heat flux, and we gave that sum's delta function a Gaussian's standard deviation of 0.88 meV, which is four spacings of the lower half of the modes. The modes have Bose–Einstein statistics, and the structure is frozen at every temperature. Anharmonicity, the long free paths of sound waves, any electrons' heat and a film's interfaces are left out.", "known_error": "It usually reads low, and it failed its check on films. For about 55 bulk oxide glasses at room temperature, it gave a median 0.8 of the measured value, and 0.65 to 1.1 for eight in ten. About a quarter of those were measured as diffusivities, which we multiplied by our own heat capacities. For 19 oxide and nitride films the median was 0.8 too, but that range was 0.5 to 1.6, and it predicted the changes between one laboratory's films no better than assuming none. In–Zn and In–Ga–Zn oxides read 0.45 to 0.75, and no oxide of Hf or Zr could be checked. Other temperatures are nearly unchecked, and the cold values can be much lower still, as Si₃N₄'s was at 100 K.", "at_300_k_w_per_m_k": 0.737, "along_x_y_and_z_at_300_k_w_per_m_k": [0.768, 0.722, 0.721], "by_temperature_w_per_m_k": {"100 K": 0.424, "150 K": 0.556, "200 K": 0.643, "250 K": 0.699, "300 K": 0.737, "400 K": 0.781, "500 K": 0.804, "600 K": 0.818}}, "dielectric_response": {"method": "Perturbation theory in r²SCAN+rVV10 by our DFT code, on a shifted 2×2×2 mesh, with the ions' part from the harmonic modes at Γ. One soft mode can dominate that part in a cell.", "known_error": "These weren't themselves checked against measurements. In 356 oxide cells both constants were a median 2% above those of a method in VASP, whose static constant erred by about 25% against measured oxides. That one was 1.6 to 1.8 times too high for five of nine films with much La or Zr, and only 0.4 to 0.6 of the four highest measured constants, those of Nb₂O₅, SrTa₂O₆, LaLuO₃ and a bismuth borate.", "electronic_dielectric_constant": 4.23, "static_dielectric_constant": 22.4, "mean_born_charges_e": {"Hf": 4.74, "La": 4.12, "O": -2.61}}, "notes_on_the_results": {"remarks": ["2 of the 6 melts showed Bragg peaks at first, and ended amorphous only when cooled again, faster."]}, "run_times": ["r²SCAN+rVV10 relaxation, perturbation theory with a field and Allen–Feldman sums in our DFT code (98 atoms): 795 s on 16 vCPUs (AMD EPYC)."]}